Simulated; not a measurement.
{"material": "Fe(110) on ZrN(001) (rock salt structure)", "family": "metal films on conducting carbides and nitrides", "design": {"metal": "Fe(110)", "substrate": "ZrN(001)"}, "interface": "Fe(110) on ZrN(001) (rock salt structure)", "metal_structure": "bcc", "model": "A clean film on a clean face, at 0 K. It is strained to a common cell with at least six of its atoms to a layer, and never to a smaller one or a multiple of that, even where the two lattices match, so it usually meets the face at many different sites. The work of adhesion is the work to part them, or twice the metal's surface energy if that is less. The contact angle follows from it by the Young–Dupré equation.", "method": "r²SCAN+rVV10 with PAW at 450 eV, in the DFT code. The learned potential PET-MAD searched for the face's reconstruction and the film's placing, and DFT relaxed the lowest that it found, with the ceramic's lower half held and the film's outer layers rigid. There is no dipole correction. Each material's crystal and surface energy, and an insulator's band edges, were calculated once beforehand, and aren't among this design's timed runs.", "check_against_measurements": {"summary": "The work of adhesion was compared with published wetting, mostly read at second hand (Samsonov 1980, Xiao 1996, Nicholas 1998, Frage 2002, and others). Nearly all is of liquid drops, whose works were divided by 0.78, the median ratio of the liquids' measured tensions to the calculated surface energies. Only six pairs on these crystals were scored, too few for a verdict. Changes between Ag, Cu, Co and Ni on TiN were 0.89 J/m² off, against 1.68 for predicting none. The one change of substrate was 2.7 J/m² off, against a single doubtful angle for Co on ZrN, so the least change is supported only for a change of metal. On TiN and TiC, Ag, Cu, Co and Sn came out 0.5 to 1.2 J/m² too high. Pairs that reacted in the laboratory or were disputed were left out, though some are allowed here, such as Co on TiC. The angle was not scored, and the height is unchecked. Those six are all on the rock salt structure. Two that were found later, Cu on Mo₂C and Ag on Ti₂SnC, were missed by 0.1 and 0.2 J/m². The second was calculated to wet fully, so its value is just twice silver's surface energy. The other structures are unchecked, as are films of Sb, Bi and compounds.", "properties": {"work of adhesion": {"bar": "missed, with an error in a change of 1.30 J/m² where at most 0.45 was allowed, on 4 independent changes where 8 were needed", "least_change_taken_as_resolved": "1.5 J/m²"}}}, "warnings": ["PET-MAD has no spin and distorts iron films, so this placing is little better than random. A defect left in the film can lower the work by about 0.25 J/m².", "The pair was screened for reactions by a potential with no spin, which can miss this metal's."], "work_of_adhesion_J_per_m2": 3.19, "work_to_part_J_per_m2": 3.19, "work_to_part_before_sides_relax_J_per_m2": 4.17, "work_to_part_by_PET_MAD_J_per_m2": 2.93, "given_back_as_sides_relax_J_per_m2": {"film": 0.42, "ceramic": 0.56}, "contact_angle_degrees": 83, "metal_surface_energy_J_per_m2": 2.84, "ceramic_surface_energy_mean_of_both_faces_J_per_m2": 1.92, "first_layer_above_highest_ceramic_atom_angstrom": 2.31, "first_layer_to_nearest_ceramic_atom": {"Fe–Zr": {"least_angstrom": 2.64, "mean_angstrom": 2.78, "film_atoms": 13, "film_atoms_near_the_least": 13, "near_means_within_angstrom": 0.35}, "Fe–N": {"least_angstrom": 2.1, "mean_angstrom": 2.85, "film_atoms": 13, "film_atoms_near_the_least": 5, "near_means_within_angstrom": 0.35}}, "in_the_top_angstrom_of_a_cell_of_the_bare_face": "1 N and 1 Zr", "area_angstrom2": 73.3, "film_principal_strains": [0.0041, -0.0252], "angle_as_laid_between_film_shortest_in_plane_bond_and_face_shortest_repeat_degrees": 24.0, "k_mesh": [4, 3, 1], "structure_relaxed_by_PET_MAD": {"cell_angstrom": [[3.237, 6.473, 0.0], [-9.71, 3.237, 0.0], [0.0, 0.0, 25.896]], "elements": ["Zr", "Zr", "Zr", "Zr", "Zr", "Zr", "Zr", "N", "N", "N", "N", "N", "N", "N", "Zr", "Zr", "Zr", "Zr", "Zr", "Zr", "Zr", "N", "N", "N", "N", "N", "N", "N", "Zr", "Zr", "Zr", "Zr", "Zr", "Zr", "Zr", "N", "N", "N", "N", "N", "N", "N", "Zr", "Zr", "Zr", "Zr", "Zr", "Zr", "Zr", "N", "N", "N", "N", "N", "N", "N", "Fe", "Fe", "Fe", "Fe", "Fe", "Fe", "Fe", "Fe", "Fe", "Fe", "Fe", "Fe", "Fe", "Fe", "Fe", "Fe", "Fe", "Fe", "Fe", "Fe", "Fe", "Fe", "Fe", "Fe", "Fe", "Fe", "Fe", "Fe", "Fe", "Fe", "Fe", "Fe", "Fe", "Fe", "Fe", "Fe", "Fe", "Fe", "Fe", "Fe", "Fe", "Fe", "Fe", "Fe", "Fe", "Fe", "Fe", "Fe", "Fe", "Fe", "Fe", "Fe"], "positions_angstrom": [[-4.855, 4.854, 5.649], [-4.855, 8.091, 5.649], [-1.618, 4.854, 5.649], [-1.618, 8.091, 5.649], [-8.092, 4.854, 5.649], [1.618, 4.854, 5.649], [-1.618, 1.618, 5.649], [-6.473, 6.472, 5.5], [-6.473, 9.709, 5.5], [-3.236, 6.472, 5.5], [-6.473, 3.236, 5.5], [0.0, 3.236, 5.5], [0.0, 6.472, 5.5], [-3.236, 3.236, 5.5], [-6.473, 3.236, 7.828], [-6.473, 6.473, 7.828], [-3.236, 3.236, 7.828], [-3.236, 6.473, 7.828], [0.0, 0.0, 7.828], [0.0, 3.236, 7.828], [0.0, 6.473, 7.828], [-4.855, 4.855, 7.828], [-4.855, 8.091, 7.828], [-1.618, 4.855, 7.828], [-4.855, 1.618, 7.828], [-8.091, 4.855, 7.828], [1.618, 4.855, 7.828], [-1.618, 1.618, 7.828], [-4.855, 4.864, 10.105], [-4.84, 8.104, 10.105], [-1.616, 4.862, 10.111], [-4.862, 1.603, 10.113], [-8.096, 4.85, 10.104], [1.613, 4.846, 10.1], [-1.614, 1.627, 10.108], [-6.47, 6.478, 10.168], [-0.004, 0.001, 10.188], [-3.237, 6.474, 10.198], [-6.461, 3.237, 10.195], [0.002, 3.237, 10.196], [0.01, 6.469, 10.189], [-3.241, 3.242, 10.174], [-6.444, 3.252, 12.564], [-6.47, 6.488, 12.456], [-3.223, 3.237, 12.471], [-3.244, 6.478, 12.601], [3.258, 6.471, 12.525], [0.018, 3.24, 12.59], [0.018, 6.465, 12.525], [-4.878, 4.892, 12.374], [-4.848, 8.122, 12.374], [-1.616, 4.861, 12.388], [-4.845, 1.574, 12.374], [-8.084, 4.843, 12.361], [1.634, 4.81, 12.391], [-1.634, 1.643, 12.356], [-13.2, 9.746, 15.074], [-14.711, 11.515, 14.382], [-7.681, 7.548, 14.513], [-9.214, 9.314, 15.011], [-11.035, 11.008, 14.413], [-12.764, 12.728, 15.044], [-14.377, 14.544, 14.384], [-6.903, 9.861, 14.909], [-8.436, 11.622, 14.365], [-10.381, 13.282, 14.836], [-15.033, 8.476, 14.413], [-6.572, 12.773, 15.06], [-11.298, 8.145, 14.412], [-13.893, 8.336, 16.585], [-15.59, 10.204, 16.279], [-8.111, 6.159, 16.506], [-9.926, 7.872, 16.567], [-11.47, 9.615, 16.491], [-13.404, 11.27, 16.607], [-14.934, 13.054, 16.429], [-7.616, 8.64, 16.594], [-9.402, 10.851, 16.509], [-11.18, 12.212, 16.599], [-12.903, 14.358, 16.486], [-7.171, 11.328, 16.612], [-8.765, 13.196, 16.437], [-12.957, 9.797, 18.377], [-14.7, 11.539, 18.377], [-7.231, 7.307, 18.377], [-8.974, 9.05, 18.377], [-10.716, 10.792, 18.377], [-12.459, 12.535, 18.377], [-14.202, 14.278, 18.377], [-6.733, 10.046, 18.377], [-8.476, 11.788, 18.377], [-10.219, 13.531, 18.377], [-15.198, 8.801, 18.377], [-6.235, 12.784, 18.377], [-11.214, 8.054, 18.377], [-13.206, 8.427, 20.396], [-14.949, 10.17, 20.396], [-7.48, 5.938, 20.396], [-9.223, 7.68, 20.396], [-10.966, 9.423, 20.396], [-12.708, 11.166, 20.396], [-14.451, 12.909, 20.396], [-6.982, 8.676, 20.396], [-8.725, 10.419, 20.396], [-10.468, 12.162, 20.396], [-12.21, 13.904, 20.396], [-6.484, 11.415, 20.396], [-8.227, 13.158, 20.396]]}, "structure_relaxed_by_DFT": {"cell_angstrom": [[3.237, 6.473, 0.0], [-9.71, 3.237, 0.0], [0.0, 0.0, 25.896]], "elements": ["Zr", "Zr", "Zr", "Zr", "Zr", "Zr", "Zr", "N", "N", "N", "N", "N", "N", "N", "Zr", "Zr", "Zr", "Zr", "Zr", "Zr", "Zr", "N", "N", "N", "N", "N", "N", "N", "Zr", "Zr", "Zr", "Zr", "Zr", "Zr", "Zr", "N", "N", "N", "N", "N", "N", "N", "Zr", "Zr", "Zr", "Zr", "Zr", "Zr", "Zr", "N", "N", "N", "N", "N", "N", "N", "Fe", "Fe", "Fe", "Fe", "Fe", "Fe", "Fe", "Fe", "Fe", "Fe", "Fe", "Fe", "Fe", "Fe", "Fe", "Fe", "Fe", "Fe", "Fe", "Fe", "Fe", "Fe", "Fe", "Fe", "Fe", "Fe", "Fe", "Fe", "Fe", "Fe", "Fe", "Fe", "Fe", "Fe", "Fe", "Fe", "Fe", "Fe", "Fe", "Fe", "Fe", "Fe", "Fe", "Fe", "Fe", "Fe", "Fe", "Fe", "Fe", "Fe", "Fe", "Fe"], "positions_angstrom": [[-4.855, 4.854, 5.649], [-4.855, 8.091, 5.649], [-1.618, 4.854, 5.649], [-1.618, 8.091, 5.649], [-8.092, 4.854, 5.649], [1.618, 4.854, 5.649], [-1.618, 1.618, 5.649], [-6.473, 6.472, 5.5], [-6.473, 9.709, 5.5], [-3.236, 6.472, 5.5], [-6.473, 3.236, 5.5], [0.0, 3.236, 5.5], [0.0, 6.472, 5.5], [-3.236, 3.236, 5.5], [-6.473, 3.236, 7.828], [-6.473, 6.473, 7.828], [-3.236, 3.236, 7.828], [-3.236, 6.473, 7.828], [0.0, 0.0, 7.828], [0.0, 3.236, 7.828], [0.0, 6.473, 7.828], [-4.855, 4.855, 7.828], [-4.855, 8.091, 7.828], [-1.618, 4.855, 7.828], [-4.855, 1.618, 7.828], [-8.091, 4.855, 7.828], [1.618, 4.855, 7.828], [-1.618, 1.618, 7.828], [-4.851, 4.853, 10.09], [-4.847, 8.095, 10.125], [-1.616, 4.846, 10.118], [-4.856, 1.607, 10.106], [-8.092, 4.839, 10.124], [1.623, 4.847, 10.09], [-1.606, 1.62, 10.115], [-6.469, 6.467, 10.168], [0.003, -0.002, 10.209], [-3.233, 6.47, 10.206], [-6.468, 3.227, 10.206], [0.006, 3.227, 10.207], [0.003, 6.469, 10.172], [-3.232, 3.229, 10.182], [-6.414, 3.234, 12.535], [-6.463, 6.46, 12.453], [-3.242, 3.23, 12.475], [-3.256, 6.446, 12.559], [3.186, 6.448, 12.552], [0.048, 3.256, 12.557], [0.011, 6.46, 12.451], [-4.858, 4.858, 12.266], [-4.848, 8.098, 12.365], [-1.613, 4.842, 12.349], [-4.831, 1.571, 12.346], [-8.081, 4.82, 12.366], [1.63, 4.84, 12.27], [-1.625, 1.646, 12.367], [-12.994, 9.705, 15.203], [-14.66, 11.391, 14.474], [-7.287, 7.326, 14.95], [-9.062, 9.011, 15.008], [-10.961, 10.964, 14.64], [-12.651, 12.662, 15.191], [-14.415, 14.427, 14.495], [-6.676, 9.866, 15.206], [-8.342, 11.56, 14.544], [-10.245, 13.497, 15.07], [-15.252, 8.718, 14.925], [-6.363, 12.875, 15.201], [-11.302, 8.061, 14.453], [-13.252, 8.376, 17.073], [-14.994, 10.165, 16.954], [-7.532, 5.89, 16.956], [-9.267, 7.688, 17.076], [-11.007, 9.407, 16.886], [-12.75, 11.148, 17.058], [-14.503, 12.887, 16.928], [-7.047, 8.606, 17.082], [-8.768, 10.426, 16.967], [-10.522, 12.1, 16.998], [-12.242, 13.922, 17.073], [-6.534, 11.386, 17.053], [-8.282, 13.121, 16.887], [-13.004, 9.768, 19.058], [-14.746, 11.511, 19.058], [-7.278, 7.278, 19.058], [-9.02, 9.021, 19.058], [-10.763, 10.764, 19.058], [-12.506, 12.507, 19.058], [-14.249, 14.249, 19.058], [-6.78, 10.017, 19.058], [-8.522, 11.76, 19.058], [-10.265, 13.502, 19.058], [-15.244, 8.772, 19.058], [-6.282, 12.756, 19.058], [-11.261, 8.025, 19.058], [-13.253, 8.399, 21.076], [-14.996, 10.141, 21.076], [-7.527, 5.909, 21.076], [-9.269, 7.652, 21.076], [-11.012, 9.394, 21.076], [-12.755, 11.137, 21.076], [-14.498, 12.88, 21.076], [-7.029, 8.648, 21.076], [-8.771, 10.39, 21.076], [-10.514, 12.133, 21.076], [-12.257, 13.876, 21.076], [-6.531, 11.386, 21.076], [-8.274, 13.129, 21.076]]}, "run_times": ["search of a film's placings with PET-MAD (108 atoms): 124 s on 16 vCPUs (AMD EPYC).", "r²SCAN+rVV10 relaxation of a slab (108 atoms): 1,748 s on 60 vCPUs (AMD EPYC).", "r²SCAN+rVV10 relaxation of a slab, 4 runs (52 to 56 atoms): 32 to 709 s each on 16 vCPUs (AMD EPYC, Intel Xeon)."]}